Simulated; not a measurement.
{"formula": "Bi2NiTiO6", "space_group": "R3", "property": "surface energy and band edges", "of": {"face": "(0 1 -1 2)", "terminations": ["2 O, with NiTi at 0.11 Å beneath it as cut", "O, with O at 0.11 Å and 2 Bi at 0.36 Å beneath it as cut"]}, "method": {"name": "r²SCAN+U (U = 2.4 eV on Ni and 1.4 eV on Ti) on a slab", "program": "dft"}, "notes": ["The cut breaks 6.4 Bi–O (2.43 to 2.54 Å), 3.2 Ni–O (2.04 Å) and 3.2 Ti–O (1.89 Å) bonds per nm², for the two new faces together.", "The slab's two sides differ, so its energy and stress are their means, and any pair of numbers is in the order of the terminations.", "With a U, the d or f electrons at a face may have several states, and no other was sought.", "The slab is bare and stoichiometric. A learned potential (PET-OMat) chose its cut.", "The values leave out spin–orbit coupling.", "The remaining notes are on the crystal's structure and ground state.", "In our tests on oxides of divalent Mn or Ni, the gap in r²SCAN with a U was mostly too narrow, by up to 1.8 eV.", "With spin–orbit coupling a gap in r²SCAN+U is usually too narrow, so it needn't be nearer the real one than the gap without.", "r²SCAN+U can choose the wrong magnetic order, or give one to a crystal that really has none."], "caution": "Some of these results are doubtful; see the notes after them.", "values": {"mean_surface_energy_J_per_m2": null, "ionisation_energy_eV": null, "electron_affinity_eV": null}, "structure": {"cell": {"a": 5.577, "c": 13.894}, "sites": [["Bi", "3a", 0, 0, 0], ["Bi", "3a", 0, 0, 0.4938], ["Ni", "3a", 0, 0, 0.716], ["Ti", "3a", 0, 0, 0.2193], ["O", "9b", 0.1025, 0.3621, 0.7847], ["O", "9b", 0.1065, 0.768, 0.2828]], "relaxed_in": "r²SCAN+U (U = 2.4 eV on Ni and 1.4 eV on Ti)", "starting_structure": "a calculated one from the Alexandria database", "slab": {"atoms": 100, "thickness_A": 19.8, "surface_cell": {"a": 5.58, "b": 11.28, "gamma": 90.0}}}, "ground_state": {"method": "r²SCAN+U", "program": "dft", "energy_above_hull_meV_per_atom": 27, "magnetic_order": "antiferromagnetic"}, "notes_on_the_results": {"notes": ["As cut, the slab has an electric field inside, from a polar cut or from charge that passes between its sides, and it wasn't relaxed. Another termination of this face needn't have one. Such a field tilts a slab's levels, and makes its energy depend on its thickness. So its figures are unreliable, and none is given as a value."], "on_the_method": {"known_error": "None applies, since it gives no value."}}, "run_times": {"this_property": ["The learned potential PET-OMat, first guess at the structure, which DFT may not use (20 atoms): 9 s on 4 vCPUs (AMD EPYC).", "The learned potential PET-OMat, screening and relaxations of candidate slabs, 7 runs: from 9 s (at most 96 atoms) to 6.1 min (at most 200 atoms, 6 faces) on 16 vCPUs, summing to 16 min.", "r²SCAN+U single point, 22 runs (spin-polarised): from 17 s (20 atoms, 72 k-points) to 8.7 min (160 atoms, 8 k-points, cell with vacuum) on 16 vCPUs, summing to 76 min.", "r²SCAN+U single point, 2 runs (20 atoms, spin-polarised): 64 s (56 k-points) and 94 s (72 k-points) on 4 vCPUs (Intel Xeon).", "r²SCAN+U single point, 4 runs (spin-polarised, cell with vacuum): from 7.5 min (120 atoms, 40 k-points) to 20 min (100 atoms, 60 k-points) on 32 vCPUs (Intel Xeon), summing to 57 min.", "r²SCAN+U relaxation in a fixed cell, 6 runs (spin-polarised, cell with vacuum): from 77 s (80 atoms, 4 k-points, 7 steps) to 11 min (120 atoms, 6 k-points, 9 steps) on 16 vCPUs, summing to 27 min.", "r²SCAN+U single point with band energies, 3 runs (120 atoms, spin-polarised, cell with vacuum): from 5.0 min (9 k-points, bands at 14 k-points) to 21 min (8 k-points, bands at 22 k-points) on 16 vCPUs, summing to 36 min.", "r²SCAN+U single point with band energies (20 atoms, 32 k-points, bands at 1 k-point, spin-polarised): 24 s on 4 vCPUs (Intel Xeon).", "HSE06 single point with band energies (20 atoms, 32 k-points, bands at 1 k-point, spin-polarised): 90 s on 16 vCPUs (AMD EPYC).", "HSE06 single point, 3 runs (80 atoms, spin-polarised, cell with vacuum): from 7.8 min (4 k-points) to 15 min (3 k-points) on 16 vCPUs (Intel Xeon), summing to 31 min.", "Together these used 81 vCPU-hours.", "These runs were for 6 cuts of its faces together."]}}